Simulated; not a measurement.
{"formula": "MoPt14Cu", "space_group": "P4/mmm", "property": "relaxed structure and formation energy", "method": {"name": "r²SCAN", "program": "dft", "known_error": "On alloys and other crystals with few anions or none in our tests, it missed measured formation enthalpies by 0.05 eV per atom and volumes by 1.5% on average. Its competing phases and elements may have used any of our builds. Put on one zero, their energies agreed within 0.13 meV per atom in nine of ten, but about one magnetic run in fifty ended in another state."}, "notes": ["A learned potential took the relaxation's first steps, and DFT finished it. No distortion of lower symmetry was looked for, except any that an order of spins or orbitals brings, so the crystal may be unstable against one.", "The values with spin–orbit coupling rest on a further run, with no atom moved. All the others leave it out.", "The hull is built from a list of measured and predicted phases of these elements, in the same method. Most of those were relaxed by a learned potential and then loosely by DFT, which in a few left the potential's cell as it was.", "In our tests the cohesive energies of 22 transition metals missed by 0.4 eV per atom on average, and a compound carries its elements' errors in proportion.", "The states at the Fermi level are averaged over about 0.1 eV.", "A label such as Pt1 counts that element's sites, in the structure's order.", "The formation energy is relative to bcc Mo, fcc Pt and fcc Cu.", "Our list of phases has no other structure of this formula, so none was compared."], "values": {"formation_energy_eV_per_atom": -0.128, "energy_above_hull_meV_per_atom": 21, "cohesive_energy_eV_per_atom": 5.69, "band_gap_eV": 0.0, "states_at_fermi_level_per_eV_per_atom": 1.16, "unenhanced_sommerfeld_coefficient_mJ_per_K2_per_mol_of_atoms": 2.73, "density_g_per_cm3": 19.92, "volume_Å3_per_atom": 15.06, "magnetic_order": "none", "formation_energy_with_spin_orbit_eV_per_atom": -0.118, "band_gap_with_spin_orbit_eV": 0.0, "states_at_fermi_level_with_spin_orbit_per_eV_per_atom": 1.1, "dimensions_of_bonding": 3, "is_polar": false, "nearest_neighbours_Å": {"Mo–Pt": 2.73, "Pt–Pt": 2.73, "Pt–Cu": 2.74}, "neighbours": {"Mo": "12 Pt (8 at 2.73 and 4 at 2.77 Å) [cuboctahedron]", "Pt1, Pt2 and Pt3": "12 Pt at 2.77 to 2.82 Å [cuboctahedron]", "Pt4": "8 Pt at 2.73 Å, 2 Mo at 2.77 Å and 2 Cu at 2.77 Å [cuboctahedron]", "Pt5": "1 Mo at 2.73 Å, 10 Pt at 2.73 to 2.82 Å and 1 Cu at 2.74 Å [cuboctahedron]", "Cu": "12 Pt (8 at 2.74 and 4 at 2.77 Å) [cuboctahedron]"}, "shortest_distances_of_other_pairs_Å": {"Mo–Cu": 3.91}, "lowest_mixture_of_other_formulas": [{"formula": "MoPt15", "space_group": "P4/mmm", "share_of_atoms": 0.429, "formation_energy_eV_per_atom": -0.121, "structure_is_from": "our own calculations"}, {"formula": "MoPt8", "space_group": "I4/mmm", "share_of_atoms": 0.321, "formation_energy_eV_per_atom": -0.194, "structure_is_from": "Alexandria"}, {"formula": "Pt3Cu", "space_group": "Cmmm", "share_of_atoms": 0.25, "formation_energy_eV_per_atom": -0.141, "structure_is_from": "Alexandria"}], "energy_above_that_mixture_meV_per_atom": 21}, "structure": {"cell": {"a": 5.533, "c": 7.869}, "sites": [["Mo", "1a", 0, 0, 0], ["Pt", "1b", 0, 0, 0.5], ["Pt", "1d", 0.5, 0.5, 0.5], ["Pt", "2e", 0, 0.5, 0.5], ["Pt", "2f", 0, 0.5, 0], ["Pt", "8r", 0.2492, 0.2492, 0.2421], ["Cu", "1c", 0.5, 0.5, 0]], "relaxed_in": "r²SCAN", "before_relaxation": {"source": "a calculated one from the Alexandria database", "space_group": "P4/mmm", "cell": {"a": 5.618, "c": 7.839}, "sites": [["Mo", "1a", 0, 0, 0], ["Pt", "1b", 0, 0, 0.5], ["Pt", "1d", 0.5, 0.5, 0.5], ["Pt", "2e", 0, 0.5, 0.5], ["Pt", "2f", 0, 0.5, 0], ["Pt", "8r", 0.2491, 0.2491, 0.2428], ["Cu", "1c", 0.5, 0.5, 0]]}}, "notes_on_the_results": {"notes": ["No lower state came from starting with parallel or opposed spins."]}, "run_times": {"relaxation_and_ground_state": ["The learned potential PET-MAD, first guess at the structure, which DFT may not use (16 atoms): 9 s on 4 vCPUs (AMD EPYC).", "r²SCAN single point, 12 runs (16 atoms): from 22 s (150 k-points, light settings) to 90 s (150 k-points, spin-polarised, light settings) on 4 vCPUs (Intel Xeon), summing to 11 min.", "r²SCAN single point, 2 runs (16 atoms): 16 s (150 k-points, spin-polarised, light settings) and 20 s (864 k-points) on 16 vCPUs.", "r²SCAN relaxation, 2 runs (16 atoms, 4 steps): 19 s (150 k-points) and 55 s (864 k-points) on 16 vCPUs (Intel Xeon).", "r²SCAN single point with band energies (16 atoms, 245 k-points, bands at 100 k-points): 24 s on 16 vCPUs (Intel Xeon).", "r²SCAN single point with density of states (16 atoms, 72 k-points, 576-point k-mesh for the density of states): 19 s on 16 vCPUs (Intel Xeon).", "r²SCAN+SOC single point with density of states (16 atoms, 72 k-points, 576-point k-mesh for the density of states): 49 s on 16 vCPUs (Intel Xeon).", "Together these used 99 vCPU-minutes."]}}